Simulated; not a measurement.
{"formula": "La3LuBeS7", "space_group": "P6_3", "property": "lattice thermal conductivity", "of": {"temperature_K": 300}, "method": {"name": "the phonons' Boltzmann equation with three-phonon, four-phonon and isotope scattering, and wave-like tunnelling between branches, on forces from r²SCAN", "program": "The DFT code, phono3py 4.13 and FourPhonon 1.3, with our own scripts for the force constants", "known_error": "In our test of r²SCAN near 300 K on 44 crystals that are bonded in three dimensions, it lay typically 13% above single crystals' measured values and 50% above polycrystals', and one in ten was off by a factor of 2."}, "notes": ["La and Lu are ordered here on sites with like surroundings, over which a real sample may mix them at random. The conductivity is the ordered model's. Scattering by disorder is left out, so the disordered alloy's may be several times lower, above all where it mixes unlike masses.", "The conductivity is a mean over directions, for the perfect lattice as it is at 0 K, whether or not that survives to this temperature.", "The force constants were fitted to the forces in 58 randomly displaced supercells, with Born charges found by perturbation theory with r²SCAN.", "The strongest bonds set the cubic forces' share, which says little of a loosely held atom.", "The carriers' medians are weighted by the heat that each mode carries, and that of the free path needn't be the product of the other two. These medians follow whichever modes still carry the heat, so more scattering can raise them.", "Branches are counted from the lowest at each wavevector.", "The phonons' mesh has 225 wavevectors, and a listed mode's share of the heat is that of all its equivalent wavevectors together. The modes nearest Γ also stand for the longer waves that the mesh misses, so their shares, and those of the lowest frequencies, depend on the mesh.", "Tunnelling between branches is in the conductivity, and is left out of the shares of the heat and of the medians.", "An element's sites are numbered in the order in which the structure lists them.", "Wavevectors q are in the reciprocal axes of the conventional cell.", "The remaining notes are on the crystal's structure and ground state.", "The gap in r²SCAN is typically 20 to 30% too narrow, by our tests."], "structure": {"cell": {"a": 10.272, "c": 6.22}, "sites": [["La", "6c", 0.1397, 0.3968, 0], ["Lu", "2a", 0, 0, 0.2971], ["Be", "2b", "1/3", "2/3", 0.4118], ["S", "2b", "1/3", "2/3", 0.7585], ["S", "6c", 0.085, 0.2364, 0.5492], ["S", "6c", 0.1151, 0.5944, 0.2806]], "relaxed_in": "r²SCAN", "starting_structure": "a calculated one from the Materials Project"}, "values": {"conductivity_W_per_m_K": 1.9, "conductivity_by_axis_W_per_m_K": {"a": 1.5, "b": 1.5, "c": 2.6}, "isotopically_pure_conductivity_W_per_m_K": 1.9, "conductivity_in_100_nm_grains_W_per_m_K": 1.3, "conductivity_by_axis_within_one_100_nm_grain_W_per_m_K": {"a": 0.99, "b": 0.99, "c": 1.9}, "frequency_below_which_heat_is_carried_in_100_nm_grains_cm-1": {"50%": 41, "90%": 141}, "percent_of_heat_by_the_lowest_three_branches_in_100_nm_grains": 61, "lattice_thermal_diffusivity_mm2_per_s": 1.2, "isochoric_heat_capacity_MJ_per_m3_K": 1.59, "heat_carriers": {"median_free_path_nm": 52, "median_speed_km_per_s": 2.3, "median_lifetime_ps": 16, "percent_of_heat_capacity_that_carries_half_the_heat": 0.42}, "frequency_below_which_heat_is_carried_cm-1": {"50%": 35, "90%": 109}, "percent_of_heat_by_frequency_cm-1": {"0 to 20": 13, "20 to 40": 44, "40 to 60": 21, "60 to 80": 6, "80 to 100": 4, "100 to 120": 4, "120 to 140": 2, "140 to 160": 3, "over 160": 5}, "percent_of_heat_by_branch": {"1": 21, "2": 25, "3": 27, "4": 2, "5": 2, "6": 1, "7 to 72": 22}, "modes_that_carry_the_most_heat": [{"branch": 3, "at": "q = (1/5, 0, 0)", "equivalent_wavevectors": 6, "frequency_cm-1": 33, "speed_km_per_s": 4.1, "lifetime_ps": 22, "percent_of_heat": 8.5}, {"branch": 3, "at": "q = (1/5, 0, 1/9)", "equivalent_wavevectors": 12, "frequency_cm-1": 41, "speed_km_per_s": 3.8, "lifetime_ps": 15, "percent_of_heat": 8.2}, {"branch": 3, "at": "q = (0, 0, 1/9)", "equivalent_wavevectors": 2, "frequency_cm-1": 26, "speed_km_per_s": 4.3, "lifetime_ps": 63, "percent_of_heat": 7.2}, {"branch": 1, "at": "q = (1/5, 0, 1/9)", "equivalent_wavevectors": 12, "frequency_cm-1": 23, "speed_km_per_s": 2.3, "lifetime_ps": 36, "percent_of_heat": 7.1}, {"branch": 2, "at": "q = (1/5, 0, 0)", "equivalent_wavevectors": 6, "frequency_cm-1": 20, "speed_km_per_s": 2.5, "lifetime_ps": 46, "percent_of_heat": 6.4}, {"branch": 2, "at": "q = (1/5, 0, 1/9)", "equivalent_wavevectors": 12, "frequency_cm-1": 24, "speed_km_per_s": 2.4, "lifetime_ps": 28, "percent_of_heat": 5.6}, {"branch": 1, "at": "q = (1/5, 0, 0)", "equivalent_wavevectors": 6, "frequency_cm-1": 19, "speed_km_per_s": 2.3, "lifetime_ps": 26, "percent_of_heat": 3.1}, {"branch": 2, "at": "q = (1/5, 0, 2/9)", "equivalent_wavevectors": 12, "frequency_cm-1": 35, "speed_km_per_s": 2.1, "lifetime_ps": 17, "percent_of_heat": 2.2}], "heat_capacity_weighted_anharmonic_linewidth_percent_of_frequency": 2.1, "cubic_forces_at_classical_thermal_displacements_percent_of_harmonic": 17, "four_phonon_percent_of_heat_carrying_phonons_scattering": 5, "tunnelling_percent_of_conductivity": 11}, "ground_state": {"method": "r²SCAN", "program": "dft", "energy_above_hull_meV_per_atom": 95, "magnetic_order": "none"}, "notes_on_the_results": {"notes": ["The conductivity would be 5% higher without four-phonon scattering, and unchanged in the relaxation-time approximation.", "Our own correction for the longest sound waves, which phono3py's mesh samples poorly, gives 17% of the conductivity.", "The grains' walls are taken to scatter every phonon. The conductivity in grains includes 0.21 W/(m K) of tunnelling, which was calculated again with the walls' scattering added to the modes' widths. The values by axis within one grain include tunnelling.", "Tunnelling isn't calculated again for the mean values without four-phonon scattering and with one isotope of each element, but is held at 0.21 W/(m K).", "By the fitted force constants, the lowest optical mode at Γ is 49 cm⁻¹, with 39% of its kinetic energy on La, 35% on Lu and 25% on S (18% on S2); and the lowest mode of the waves that double the cell, at M, is 36 cm⁻¹, moving the atoms mostly along c, with 54% of its kinetic energy on Lu, 28% on S (25% on S2) and 18% on La. Under 40 cm⁻¹ the fit can be off by tens of cm⁻¹, and can hide a weak instability. A mode can be low because its atoms are heavy, so these shares needn't show which atom is held most loosely.", "A separate calculation of its harmonic spectrum, by frozen waves, found no imaginary mode at its own wavevectors."]}, "run_times": {"this_property": ["Drawing of randomly displaced supercells: 2 s on 4 vCPUs (AMD EPYC).", "r²SCAN single point, 62 runs: from 13 s (72 atoms, 3 k-points) to 91 s (120 atoms, 9 k-points) on 16 vCPUs, summing to 33 min.", "r²SCAN DFPT permittivity and Born charges with their ground state (24 atoms, 45 k-points, further k-points of its own for the field's response): 89 s on 16 vCPUs (AMD EPYC).", "phono3py and FourPhonon, phonon Boltzmann transport with three-phonon scattering and randomly sampled four-phonon processes, after a fit of force constants to given forces (24 atoms, 225 three-phonon q-points): 2.8 min on 16 vCPUs (Intel Xeon).", "Together these used 9.8 vCPU-hours."]}}